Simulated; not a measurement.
{"material": "amorphous Y₃₆Zr₃₅La₂₉ oxynitride with 31% N", "family": "amorphous high-κ oxides", "design": {"base": "Y", "second": "La", "second_percent": 29, "third": "Zr", "third_percent": 35, "fourth": null, "fourth_percent": 0, "nitrogen": 31}, "nominal_atomic_percent": {"La": 11.84, "N": 18.35, "O": 40.84, "Y": 14.69, "Zr": 14.28}, "method": "One cell of this glass, which learned potentials quenched from the melt and DFT then relaxed. One cell's values scatter about the glass's. Springs kept the hot anions from pairing. So fast a quench leaves more disorder than a real glass has, and the composition may really crystallise or unmix. VASP then calculated the cells in r²SCAN+rVV10 at one k-point, without spin. A cell counts as relaxed if no force is over 0.15 eV/Å. A learned potential proposes how the ions follow a strain or a field, and directions in which it slides are pinned. That can leave one cell's modulus a fifth too high. The moduli are Voigt's averages, an upper bound. Neighbours are counted within 1.32 times the cation's usual distance to its three nearest anions, and their means are over the cations. The mean bond length averages each kind of bond's median. The formation energy is from the elements' crystals and molecules, whose runs had their own cutoff and k-meshes, with no correction. The electrons' responses are plain r²SCAN's. The spectrum is of independent electrons on a finer mesh, with the empty bands raised by HSE06's shift. Tauc's line is fitted where α is 30,000 to 200,000 per cm, and no gap is given where it ends well below the cells' lowest transitions. The index is at 633 nm, from ε∞ in a finite field, with that spectrum's dispersion.", "check_against_measurements": {"summary": "Against measurements on dense films and bulk glasses of oxides and oxynitrides, this method's mean error, and its root-mean-square error in a change, were: density 1% low and 5% (45 cases); Young's modulus 18% low and 21% (29 cases); index 1% high and 3% (34 cases); dielectric constant κ 3% low and 37% (76 cases); Tauc gap 13% low and 23% (31 cases, and 1 with no value). Over amorphous materials of all sorts, they were 1% high and 2% for 50 bond lengths, and 1% high and 13% for 53 coordination numbers. No formation energy or thermal conductivity was compared.", "properties": {"density": {"bar": "met", "least_change_taken_as_resolved": "12%"}, "Young's modulus": {"bar": "missed, with an error in a change of 21% (23% among films), against a bar of 11% and 64% for predicting no change", "least_change_taken_as_resolved": "26%"}, "refractive index": {"bar": "missed, with an error in a change of 4.1% among films, against a bar of 3.5% and 19% for predicting no change", "least_change_taken_as_resolved": "7%"}, "dielectric constant κ": {"bar": "missed, with an error in a change of 37% (45% among films), against a bar of 15% and 90% for predicting no change", "least_change_taken_as_resolved": "57%"}, "Tauc gap": {"bar": "missed, with an error in a change of 23%, against a bar of 9% and 39% for predicting no change", "least_change_taken_as_resolved": "26%"}, "mean bond length": {"bar": "missed, with an error in a change of 2.7% among films, against a bar of 2% and 22% for predicting no change", "least_change_taken_as_resolved": "4%"}, "mean coordination number": {"bar": "missed, with an error in a change of 13% (15% among films), against a bar of 10% and 69% for predicting no change", "least_change_taken_as_resolved": "17%"}}}, "known_limit": "In the comparison with measurements, five of nine films with much La or Zr had a calculated κ of 1.6 to 1.8 times the measured one, though two of LaLuO₃ had a third too little. So a rise in κ that comes from adding either may not be real.", "atoms_in_the_cell": {"La": 11, "N": 18, "O": 40, "Y": 15, "Zr": 14}, "density_g_per_cm3": 5.544, "youngs_modulus_gpa": 101.631, "mean_coordination": 5.95, "mean_bond_length_angstrom": 2.307, "formation_energy_ev_per_atom": -3.038, "static_dielectric_constant": 24.608, "refractive_index": 2.303, "tauc_gap_ev": 3.23, "bulk_modulus_gpa": 110.915, "shear_modulus_gpa": 37.717, "electronic_dielectric_constant": 4.999, "hse06_gap_between_levels_at_gamma_ev": 3.47, "failures": [], "structure_from_the_learned_potential": {"cubic_cell_side_angstrom": 11.465, "positions_angstrom": {"La": [[9.852, 5.412, 10.391], [2.41, 5.886, 3.897], [2.627, 2.773, 5.968], [4.486, 6.718, 6.639], [8.306, 6.39, 7.598], [4.225, 9.283, 9.776], [6.088, 0.362, 0.731], [10.512, 2.251, 8.667], [8.033, 4.923, 4.043], [9.984, 9.491, 7.843], [0.737, 4.507, 1.398]], "N": [[2.73, 7.721, 5.294], [4.878, 4.188, 8.421], [1.25, 1.399, 4.404], [6.719, 10.449, 3.125], [4.053, 8.047, 2.555], [7.493, 5.384, 9.867], [5.893, 6.86, 0.319], [0.113, 0.365, 9.807], [3.154, 5.077, 1.652], [5.638, 3.866, 11.313], [9.434, 0.451, 7.416], [3.435, 6.527, 10.159], [4.513, 1.583, 2.122], [1.884, 6.224, 7.727], [7.358, 2.555, 7.689], [8.555, 9.067, 0.943], [0.849, 4.356, 5.007], [1.592, 11.263, 1.284]], "O": [[0.778, 8.837, 8.944], [10.113, 0.361, 0.964], [0.787, 5.585, 10.633], [7.713, 1.397, 1.963], [2.969, 0.011, 10.158], [2.925, 2.737, 10.667], [5.298, 11.02, 8.528], [9.769, 0.754, 4.314], [1.135, 3.442, 7.869], [8.31, 8.521, 6.741], [0.492, 10.031, 6.567], [11.402, 2.911, 11.304], [11.067, 7.141, 6.522], [9.948, 3.046, 5.964], [2.964, 0.952, 7.494], [9.005, 5.557, 1.178], [3.118, 9.394, 7.617], [5.829, 9.657, 11.376], [10.304, 3.481, 2.696], [6.477, 4.725, 2.639], [5.231, 8.924, 5.639], [4.012, 4.753, 5.504], [9.359, 7.57, 9.387], [4.074, 11.296, 4.328], [2.601, 8.458, 0.148], [1.951, 10.088, 3.709], [10.122, 4.849, 8.148], [6.312, 1.392, 10.104], [11.375, 8.327, 0.191], [8.85, 2.962, 10.4], [0.61, 6.787, 2.443], [6.787, 5.421, 6.041], [5.935, 7.534, 8.71], [1.973, 2.485, 1.699], [7.957, 7.533, 3.516], [7.191, 2.839, 4.84], [8.509, 10.251, 9.657], [10.657, 9.536, 3.071], [6.905, 11.447, 5.995], [4.864, 1.934, 5.871]], "Y": [[9.818, 7.654, 2.126], [7.569, 8.397, 10.475], [9.46, 2.355, 0.974], [5.924, 1.13, 3.897], [7.235, 9.336, 5.072], [1.589, 10.961, 8.394], [10.312, 10.24, 11.057], [0.127, 10.867, 4.628], [4.554, 11.094, 6.518], [7.361, 0.235, 8.46], [4.2, 1.54, 9.242], [6.483, 8.537, 2.002], [8.899, 10.93, 2.535], [2.416, 4.607, 9.3], [1.315, 9.06, 1.877]], "Zr": [[0.249, 5.187, 6.861], [3.732, 9.169, 4.174], [3.853, 6.824, 0.848], [6.939, 5.191, 0.774], [11.155, 2.752, 4.363], [1.363, 1.198, 11.299], [5.371, 5.852, 9.734], [5.931, 3.537, 6.515], [2.573, 0.734, 2.819], [7.008, 3.312, 9.618], [1.323, 7.517, 10.333], [8.588, 1.484, 5.917], [3.94, 3.259, 1.031], [1.464, 8.086, 6.878]]}}, "structure_relaxed_by_dft": {"cubic_cell_side_angstrom": 11.465, "positions_angstrom": {"La": [[9.847, 5.443, 10.428], [2.423, 5.878, 3.906], [2.634, 2.764, 5.985], [4.514, 6.752, 6.665], [8.332, 6.4, 7.58], [4.24, 9.286, 9.776], [6.074, 0.363, 0.738], [10.515, 2.264, 8.707], [8.021, 4.968, 3.982], [9.991, 9.524, 7.844], [0.73, 4.488, 1.404]], "N": [[2.731, 7.712, 5.29], [4.928, 4.211, 8.411], [1.248, 1.398, 4.414], [6.715, 10.442, 3.101], [3.999, 8.062, 2.54], [7.508, 5.395, 9.904], [5.88, 6.88, 0.331], [0.121, 0.357, 9.808], [3.139, 5.087, 1.636], [5.598, 3.879, 11.29], [9.437, 0.45, 7.436], [3.436, 6.53, 10.141], [4.505, 1.585, 2.138], [1.829, 6.244, 7.787], [7.352, 2.553, 7.672], [8.572, 9.035, 0.943], [0.862, 4.352, 5.009], [1.586, 11.244, 1.287]], "O": [[0.773, 8.848, 8.937], [10.076, 0.349, 0.931], [0.796, 5.571, 10.651], [7.703, 1.407, 1.972], [2.973, 0.005, 10.152], [2.925, 2.73, 10.662], [5.304, 11.036, 8.521], [9.727, 0.728, 4.326], [1.154, 3.446, 7.876], [8.339, 8.539, 6.723], [0.502, 10.026, 6.553], [11.388, 2.901, 11.294], [11.062, 7.108, 6.479], [9.98, 3.034, 6.008], [2.977, 0.946, 7.497], [8.969, 5.537, 1.227], [3.131, 9.373, 7.62], [5.849, 9.671, 11.381], [10.314, 3.461, 2.698], [6.411, 4.746, 2.626], [5.244, 8.92, 5.623], [4.041, 4.738, 5.564], [9.376, 7.584, 9.383], [4.073, 11.301, 4.327], [2.598, 8.47, 0.11], [1.942, 10.091, 3.699], [10.12, 4.863, 8.174], [6.309, 1.407, 10.108], [11.386, 8.28, 0.193], [8.833, 2.953, 10.389], [0.589, 6.768, 2.463], [6.785, 5.472, 6.028], [5.939, 7.547, 8.717], [1.972, 2.471, 1.693], [7.948, 7.529, 3.522], [7.215, 2.858, 4.836], [8.514, 10.257, 9.683], [10.647, 9.535, 3.068], [6.905, 11.444, 5.968], [4.873, 1.944, 5.863]], "Y": [[9.844, 7.637, 2.161], [7.582, 8.392, 10.476], [9.448, 2.352, 0.966], [5.953, 1.135, 3.899], [7.25, 9.338, 5.064], [1.596, 10.958, 8.382], [10.329, 10.201, 11.059], [0.115, 10.864, 4.616], [4.566, 11.089, 6.508], [7.37, 0.239, 8.482], [4.206, 1.523, 9.241], [6.493, 8.536, 1.994], [8.901, 10.932, 2.518], [2.414, 4.592, 9.326], [1.341, 9.033, 1.867]], "Zr": [[0.24, 5.17, 6.88], [3.724, 9.175, 4.175], [3.847, 6.839, 0.839], [6.908, 5.189, 0.762], [11.158, 2.763, 4.383], [1.37, 1.184, 11.299], [5.365, 5.847, 9.731], [5.932, 3.568, 6.471], [2.572, 0.724, 2.823], [6.998, 3.33, 9.586], [1.334, 7.496, 10.301], [8.589, 1.501, 5.946], [3.947, 3.27, 1.03], [1.437, 8.07, 6.866]]}}, "run_times": ["melt and quench on the learned potential PET-MAD-S 1.6 (with VASP's single points, to correct its pressure), 6 runs (98 to 103 atoms): 6,789 to 10,087 s each on 4 vCPUs (AMD EPYC).", "r²SCAN+rVV10 relaxation in VASP, 6 runs (98 to 103 atoms): 425 to 2,012 s each on 16 vCPUs (AMD EPYC, Intel Xeon).", "r²SCAN response to a field in VASP, 4 runs (98 to 103 atoms): 2,268 to 4,625 s each on 16 vCPUs (AMD EPYC, Intel Xeon).", "r²SCAN+rVV10 force constants in VASP, 4 runs (98 to 103 atoms): 755 to 1,581 s each on 16 vCPUs (AMD EPYC).", "r²SCAN+rVV10 elastic constants in VASP, 6 runs (98 to 103 atoms): 744 to 1,985 s each on 16 vCPUs (AMD EPYC).", "HSE06 levels in VASP, 4 runs (98 to 103 atoms): 313 to 566 s each on 16 vCPUs (AMD EPYC, Intel Xeon).", "r²SCAN optical spectrum in VASP, 4 runs (98 to 103 atoms): 495 to 1,508 s each on 16 vCPUs (AMD EPYC, Intel Xeon)."]}